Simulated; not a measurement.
{"material": "AgMg(110) on C(110) (diamond structure)", "family": "metal films on covalent crystals", "design": {"metal": "AgMg(110)", "substrate": "diamond(110)"}, "interface": "AgMg(110) on C(110) (diamond structure)", "metal_structure": "caesium chloride", "model": "A clean film on a clean face, at 0 K. It is strained to a common cell with at least six of its atoms to a layer, and never to a smaller one or a multiple of that, even where the two lattices match, so it usually meets the face at many different sites. The work of adhesion is the work to part them, or twice the metal's surface energy if that is less. The contact angle follows from it by the Young–Dupré equation.", "method": "r²SCAN+rVV10 with PAW at 450 eV, in the DFT code. The learned potential PET-MAD searched for the face's reconstruction and the film's placing, and DFT relaxed the lowest that it found, with the ceramic's lower half held and the film's outer layers rigid. There is no dipole correction. Each material's crystal and surface energy, and an insulator's band edges, were calculated once beforehand, and aren't among this design's timed runs.", "check_against_measurements": {"summary": "This method failed its check. The work of adhesion was compared with published wetting, mostly read at second hand. Nearly all is of liquid drops, whose works were divided by 0.78, the median ratio of the liquids' measured tensions to the calculated surface energies. On 27 pairs, changes were 0.65 J/m² off, where 0.45 was allowed and predicting none gives 0.61, and the values were 0.7 J/m² too high on average, perhaps because the measured faces were oxidised. Changes of metal on one crystal were 0.44 off, against 0.70, and changes of crystal 0.92, against 0.36. The angle was not scored, and the height and the barrier are unchecked. Only six of the listed crystals were compared, and no film of Sb, Bi or a compound.", "properties": {}}, "warnings": ["The film is perfectly ordered, and none of its elements is let gather at a face. Its contact angle is only formal."], "work_of_adhesion_J_per_m2": 2.18, "work_to_part_J_per_m2": 2.54, "work_to_part_before_sides_relax_J_per_m2": 3.13, "work_to_part_by_PET_MAD_J_per_m2": 2.07, "given_back_as_sides_relax_J_per_m2": {"film": 0.1, "ceramic": 0.49}, "contact_angle_degrees": 0, "metal_surface_energy_J_per_m2": 1.09, "ceramic_surface_energy_mean_of_both_faces_J_per_m2": 5.98, "first_layer_above_highest_ceramic_atom_angstrom": 1.95, "first_layer_to_nearest_ceramic_atom": {"Ag–C": {"least_angstrom": 2.28, "mean_angstrom": 2.35, "film_atoms": 7, "film_atoms_near_the_least": 7, "near_means_within_angstrom": 0.35}, "Mg–C": {"least_angstrom": 2.15, "mean_angstrom": 2.2, "film_atoms": 7, "film_atoms_near_the_least": 7, "near_means_within_angstrom": 0.35}}, "in_the_top_angstrom_of_a_cell_of_the_bare_face": "4 C", "area_angstrom2": 107.4, "film_principal_strains": [0.0581, -0.0512], "angle_as_laid_between_film_shortest_in_plane_bond_and_face_shortest_repeat_degrees": 32.2, "k_mesh": [3, 3, 1], "electron_barrier_with_HSE06_edges_eV": 4.05, "ceramic_HSE06_gap_on_its_mesh_eV": 5.34, "barrier_range_over_the_middle_atoms_eV": 0.22, "barrier_definition": "The bulk's HSE06 conduction edge, lined up on the electrostatic potential at the slab's middle atoms, less the slab's r²SCAN+rVV10 Fermi level. The range is the span of those atoms' line-ups. That span is between single sites of a thin, relaxed slab, and isn't the mean's error. In 173 test designs the innermost atoms alone moved the mean by at most about 0.25 eV.", "bulk_HSE06_and_r2SCAN_edges_seconds_on_16_CPUs": 7, "crystals": ["AgMg is indexed in Pm-3m, with a = 3.288 Å, as DFT relaxed it. It started from the Crystallography Open Database's entry 1509456, which PET-MAD relaxed first."], "structure_relaxed_by_PET_MAD": {"cell_angstrom": [[10.064, 0.0, 0.0], [0.0, 10.674, 0.0], [0.0, 0.0, 27.299]], "elements": ["C", "C", "C", "C", "C", "C", "C", "C", "C", "C", "C", "C", "C", "C", "C", "C", "C", "C", "C", "C", "C", "C", "C", "C", "C", "C", "C", "C", "C", "C", "C", "C", "C", "C", "C", "C", "C", "C", "C", "C", "C", "C", "C", "C", "C", "C", "C", "C", "C", "C", "C", "C", "C", "C", "C", "C", "C", "C", "C", "C", "C", "C", "C", "C", "C", "C", "C", "C", "C", "C", "C", "C", "C", "C", "C", "C", "C", "C", "C", "C", "C", "C", "C", "C", "C", "C", "C", "C", "C", "C", "C", "C", "C", "C", "C", "C", "C", "C", "C", "C", "C", "C", "C", "C", "C", "C", "C", "C", "C", "C", "C", "C", "C", "C", "C", "C", "C", "C", "C", "C", "C", "C", "C", "C", "C", "C", "C", "C", "C", "C", "C", "C", "C", "C", "C", "C", "C", "C", "C", "C", "C", "C", "C", "C", "C", "C", "C", "C", "C", "C", "C", "C", "C", "C", "C", "C", "C", "C", "C", "C", "C", "C", "C", "C", "C", "C", "C", "C", "Mg", "Mg", "Mg", "Mg", "Mg", "Mg", "Mg", "Ag", "Ag", "Ag", "Ag", "Ag", "Ag", "Ag", "Mg", "Mg", "Mg", "Mg", "Mg", "Mg", "Mg", "Ag", "Ag", "Ag", "Ag", "Ag", "Ag", "Ag", "Mg", "Mg", "Mg", "Mg", "Mg", "Mg", "Mg", "Ag", "Ag", "Ag", "Ag", "Ag", "Ag", "Ag", "Mg", "Mg", "Mg", "Mg", "Mg", "Mg", "Mg", "Ag", "Ag", "Ag", "Ag", "Ag", "Ag", "Ag"], "positions_angstrom": [[3.774, 2.775, 5.503], [3.774, 6.333, 5.503], [3.774, 9.891, 5.503], [8.806, 2.775, 5.503], [8.806, 6.333, 5.503], [8.806, 9.891, 5.503], [1.258, 2.775, 5.503], [1.258, 6.333, 5.503], [1.258, 9.891, 5.503], [6.29, 2.775, 5.503], [6.29, 6.333, 5.503], [6.29, 9.891, 5.503], [2.516, 10.569, 5.5], [2.516, 3.453, 5.5], [2.516, 7.011, 5.5], [7.548, 10.569, 5.5], [7.548, 3.453, 5.5], [7.548, 7.011, 5.5], [0.0, 10.569, 5.5], [0.0, 3.453, 5.5], [0.0, 7.011, 5.5], [5.032, 10.569, 5.5], [5.032, 3.453, 5.5], [5.032, 7.011, 5.5], [0.0, 0.923, 6.558], [0.0, 4.481, 6.558], [0.0, 8.039, 6.558], [5.032, 0.923, 6.558], [5.032, 4.481, 6.558], [5.032, 8.039, 6.558], [2.516, 0.923, 6.558], [2.516, 4.481, 6.558], [2.516, 8.039, 6.558], [7.548, 0.923, 6.558], [7.548, 4.481, 6.558], [7.548, 8.039, 6.558], [3.774, 1.745, 6.558], [3.774, 5.303, 6.558], [3.774, 8.861, 6.558], [8.806, 1.745, 6.558], [8.806, 5.303, 6.558], [8.806, 8.861, 6.558], [1.258, 1.745, 6.558], [1.258, 5.303, 6.558], [1.258, 8.861, 6.558], [6.29, 1.745, 6.558], [6.29, 5.303, 6.558], [6.29, 8.861, 6.558], [3.774, 2.672, 7.852], [3.774, 6.23, 7.852], [3.774, 9.788, 7.852], [8.806, 2.672, 7.852], [8.806, 6.23, 7.852], [8.806, 9.788, 7.852], [1.258, 2.672, 7.852], [1.258, 6.23, 7.852], [1.258, 9.788, 7.852], [6.29, 2.672, 7.852], [6.29, 6.23, 7.852], [6.29, 9.788, 7.852], [2.516, 10.671, 7.852], [2.516, 3.555, 7.852], [2.516, 7.113, 7.852], [7.548, 10.671, 7.852], [7.548, 3.555, 7.852], [7.548, 7.113, 7.852], [0.0, 10.671, 7.852], [0.0, 3.555, 7.852], [0.0, 7.113, 7.852], [5.032, 10.671, 7.852], [5.032, 3.555, 7.852], [5.032, 7.113, 7.852], [0.0, 0.89, 9.108], [0.0, 4.448, 9.108], [0.0, 8.006, 9.108], [5.032, 0.89, 9.108], [5.032, 4.448, 9.108], [5.032, 8.006, 9.108], [2.516, 0.89, 9.108], [2.516, 4.448, 9.108], [2.516, 8.006, 9.108], [7.548, 0.89, 9.108], [7.548, 4.448, 9.108], [7.548, 8.006, 9.108], [1.258, 1.779, 9.108], [1.258, 5.337, 9.108], [1.258, 8.895, 9.108], [6.29, 1.779, 9.108], [6.29, 5.337, 9.108], [6.29, 8.895, 9.108], [3.774, 1.779, 9.108], [3.774, 5.337, 9.108], [3.774, 8.895, 9.108], [8.806, 1.779, 9.108], [8.806, 5.337, 9.108], [8.806, 8.895, 9.108], [3.774, 2.671, 10.371], [3.774, 6.228, 10.373], [3.772, 9.784, 10.373], [8.805, 2.668, 10.37], [8.805, 6.228, 10.367], [8.806, 9.79, 10.369], [1.258, 2.67, 10.372], [1.256, 6.227, 10.371], [1.258, 9.785, 10.371], [6.291, 2.671, 10.371], [6.29, 6.23, 10.371], [6.289, 9.786, 10.365], [2.515, 10.67, 10.37], [2.515, 3.558, 10.367], [2.516, 7.112, 10.368], [7.548, 10.674, 10.371], [7.547, 3.557, 10.371], [7.548, 7.116, 10.367], [0.001, 10.676, 10.367], [-0.001, 3.556, 10.372], [-0.001, 7.115, 10.367], [5.031, 10.672, 10.368], [5.034, 3.558, 10.374], [5.031, 7.114, 10.373], [0.0, 0.912, 11.641], [0.0, 4.469, 11.64], [-0.005, 8.025, 11.636], [5.029, 0.906, 11.629], [5.034, 4.476, 11.649], [5.031, 8.028, 11.652], [2.515, 0.921, 11.652], [2.512, 4.466, 11.639], [2.515, 8.013, 11.644], [7.552, 0.904, 11.649], [7.545, 4.48, 11.645], [7.549, 8.042, 11.63], [1.254, 1.763, 11.648], [1.253, 5.317, 11.636], [1.26, 8.861, 11.636], [6.291, 1.746, 11.652], [6.29, 5.326, 11.646], [6.289, 8.884, 11.633], [3.776, 1.763, 11.631], [3.775, 5.314, 11.643], [3.77, 8.863, 11.65], [8.806, 1.757, 11.644], [8.807, 5.318, 11.641], [8.805, 8.88, 11.632], [3.772, 2.71, 12.852], [3.773, 6.28, 12.862], [3.769, 9.864, 12.823], [8.802, 2.741, 12.81], [8.805, 6.292, 12.821], [8.812, 9.84, 12.847], [1.263, 2.73, 12.845], [1.246, 6.283, 12.848], [1.256, 9.841, 12.829], [6.288, 2.751, 12.799], [6.298, 6.304, 12.836], [6.287, 9.844, 12.824], [2.516, 10.582, 12.787], [2.516, 3.491, 12.828], [2.515, 7.045, 12.829], [7.546, 10.611, 12.853], [7.547, 3.49, 12.82], [7.555, 7.059, 12.802], [0.006, 10.598, 12.796], [0.0, 3.505, 12.852], [-0.013, 7.07, 12.836], [5.033, 10.627, 12.852], [5.032, 3.494, 12.84], [5.036, 7.048, 12.845], [14.587, 12.033, 14.546], [10.272, 10.551, 14.93], [15.954, 19.613, 14.729], [13.515, 15.135, 14.571], [8.987, 13.584, 14.949], [11.429, 18.408, 14.62], [17.597, 16.416, 14.669], [16.192, 14.193, 15.063], [11.803, 12.781, 14.998], [17.462, 11.392, 14.975], [14.376, 17.575, 15.072], [10.638, 15.691, 14.73], [13.169, 9.721, 15.091], [8.654, 19.008, 14.729], [16.797, 12.789, 17.294], [12.472, 11.294, 17.255], [8.12, 9.735, 17.171], [15.288, 15.877, 17.165], [11.066, 14.362, 17.203], [13.921, 18.932, 17.307], [9.589, 17.368, 17.088], [13.945, 13.537, 16.986], [9.601, 12.037, 17.178], [15.318, 10.566, 17.023], [12.392, 16.694, 16.92], [8.085, 15.128, 17.122], [11.031, 19.662, 17.128], [16.832, 18.08, 16.955], [14.623, 12.049, 19.475], [10.31, 10.524, 19.475], [16.061, 19.674, 19.475], [13.185, 15.099, 19.475], [8.872, 13.574, 19.475], [11.748, 18.149, 19.475], [17.498, 16.624, 19.475], [16.061, 14.337, 19.475], [11.748, 12.812, 19.475], [17.498, 11.287, 19.475], [14.623, 17.386, 19.475], [10.31, 15.862, 19.475], [13.185, 9.762, 19.475], [8.872, 18.911, 19.475], [16.779, 12.812, 21.799], [12.466, 11.287, 21.799], [8.153, 9.762, 21.799], [15.342, 15.862, 21.799], [11.029, 14.337, 21.799], [13.904, 18.911, 21.799], [9.591, 17.386, 21.799], [13.904, 13.574, 21.799], [9.591, 12.049, 21.799], [15.342, 10.524, 21.799], [12.466, 16.624, 21.799], [8.153, 15.099, 21.799], [11.029, 19.674, 21.799], [16.779, 18.149, 21.799]]}, "structure_relaxed_by_DFT": {"cell_angstrom": [[10.064, 0.0, 0.0], [0.0, 10.674, 0.0], [0.0, 0.0, 27.299]], "elements": ["C", "C", "C", "C", "C", "C", "C", "C", "C", "C", "C", "C", "C", "C", "C", "C", "C", "C", "C", "C", "C", "C", "C", "C", "C", "C", "C", "C", "C", "C", "C", "C", "C", "C", "C", "C", "C", "C", "C", "C", "C", "C", "C", "C", "C", "C", "C", "C", "C", "C", "C", "C", "C", "C", "C", "C", "C", "C", "C", "C", "C", "C", "C", "C", "C", "C", "C", "C", "C", "C", "C", "C", "C", "C", "C", "C", "C", "C", "C", "C", "C", "C", "C", "C", "C", "C", "C", "C", "C", "C", "C", "C", "C", "C", "C", "C", "C", "C", "C", "C", "C", "C", "C", "C", "C", "C", "C", "C", "C", "C", "C", "C", "C", "C", "C", "C", "C", "C", "C", "C", "C", "C", "C", "C", "C", "C", "C", "C", "C", "C", "C", "C", "C", "C", "C", "C", "C", "C", "C", "C", "C", "C", "C", "C", "C", "C", "C", "C", "C", "C", "C", "C", "C", "C", "C", "C", "C", "C", "C", "C", "C", "C", "C", "C", "C", "C", "C", "C", "Mg", "Mg", "Mg", "Mg", "Mg", "Mg", "Mg", "Ag", "Ag", "Ag", "Ag", "Ag", "Ag", "Ag", "Mg", "Mg", "Mg", "Mg", "Mg", "Mg", "Mg", "Ag", "Ag", "Ag", "Ag", "Ag", "Ag", "Ag", "Mg", "Mg", "Mg", "Mg", "Mg", "Mg", "Mg", "Ag", "Ag", "Ag", "Ag", "Ag", "Ag", "Ag", "Mg", "Mg", "Mg", "Mg", "Mg", "Mg", "Mg", "Ag", "Ag", "Ag", "Ag", "Ag", "Ag", "Ag"], "positions_angstrom": [[3.774, 2.775, 5.503], [3.774, 6.333, 5.503], [3.774, 9.891, 5.503], [8.806, 2.775, 5.503], [8.806, 6.333, 5.503], [8.806, 9.891, 5.503], [1.258, 2.775, 5.503], [1.258, 6.333, 5.503], [1.258, 9.891, 5.503], [6.29, 2.775, 5.503], [6.29, 6.333, 5.503], [6.29, 9.891, 5.503], [2.516, 10.569, 5.5], [2.516, 3.453, 5.5], [2.516, 7.011, 5.5], [7.548, 10.569, 5.5], [7.548, 3.453, 5.5], [7.548, 7.011, 5.5], [0.0, 10.569, 5.5], [0.0, 3.453, 5.5], [0.0, 7.011, 5.5], [5.032, 10.569, 5.5], [5.032, 3.453, 5.5], [5.032, 7.011, 5.5], [0.0, 0.923, 6.558], [0.0, 4.481, 6.558], [0.0, 8.039, 6.558], [5.032, 0.923, 6.558], [5.032, 4.481, 6.558], [5.032, 8.039, 6.558], [2.516, 0.923, 6.558], [2.516, 4.481, 6.558], [2.516, 8.039, 6.558], [7.548, 0.923, 6.558], [7.548, 4.481, 6.558], [7.548, 8.039, 6.558], [3.774, 1.745, 6.558], [3.774, 5.303, 6.558], [3.774, 8.861, 6.558], [8.806, 1.745, 6.558], [8.806, 5.303, 6.558], [8.806, 8.861, 6.558], [1.258, 1.745, 6.558], [1.258, 5.303, 6.558], [1.258, 8.861, 6.558], [6.29, 1.745, 6.558], [6.29, 5.303, 6.558], [6.29, 8.861, 6.558], [3.774, 2.672, 7.852], [3.774, 6.23, 7.852], [3.774, 9.788, 7.852], [8.806, 2.672, 7.852], [8.806, 6.23, 7.852], [8.806, 9.788, 7.852], [1.258, 2.672, 7.852], [1.258, 6.23, 7.852], [1.258, 9.788, 7.852], [6.29, 2.672, 7.852], [6.29, 6.23, 7.852], [6.29, 9.788, 7.852], [2.516, 10.671, 7.852], [2.516, 3.555, 7.852], [2.516, 7.113, 7.852], [7.548, 10.671, 7.852], [7.548, 3.555, 7.852], [7.548, 7.113, 7.852], [0.0, 10.671, 7.852], [0.0, 3.555, 7.852], [0.0, 7.113, 7.852], [5.032, 10.671, 7.852], [5.032, 3.555, 7.852], [5.032, 7.113, 7.852], [0.0, 0.89, 9.108], [0.0, 4.448, 9.108], [0.0, 8.006, 9.108], [5.032, 0.89, 9.108], [5.032, 4.448, 9.108], [5.032, 8.006, 9.108], [2.516, 0.89, 9.108], [2.516, 4.448, 9.108], [2.516, 8.006, 9.108], [7.548, 0.89, 9.108], [7.548, 4.448, 9.108], [7.548, 8.006, 9.108], [1.258, 1.779, 9.108], [1.258, 5.337, 9.108], [1.258, 8.895, 9.108], [6.29, 1.779, 9.108], [6.29, 5.337, 9.108], [6.29, 8.895, 9.108], [3.774, 1.779, 9.108], [3.774, 5.337, 9.108], [3.774, 8.895, 9.108], [8.806, 1.779, 9.108], [8.806, 5.337, 9.108], [8.806, 8.895, 9.108], [3.774, 2.672, 10.366], [3.776, 6.227, 10.372], [3.773, 9.786, 10.371], [8.806, 2.668, 10.369], [8.806, 6.227, 10.366], [8.807, 9.791, 10.367], [1.257, 2.671, 10.368], [1.258, 6.228, 10.369], [1.259, 9.786, 10.371], [6.292, 2.671, 10.37], [6.29, 6.23, 10.37], [6.29, 9.786, 10.364], [2.516, 10.669, 10.369], [2.515, 3.556, 10.366], [2.518, 7.11, 10.367], [7.549, 10.672, 10.368], [7.548, 3.554, 10.372], [7.548, 7.114, 10.369], [0.001, 10.674, 10.366], [-0.001, 3.553, 10.371], [-0.001, 7.112, 10.364], [5.032, 10.67, 10.364], [5.035, 3.554, 10.372], [5.032, 7.112, 10.374], [0.002, 0.905, 11.642], [0.0, 4.459, 11.636], [-0.003, 8.027, 11.627], [5.031, 0.904, 11.619], [5.037, 4.468, 11.645], [5.033, 8.025, 11.652], [2.513, 0.917, 11.641], [2.514, 4.461, 11.632], [2.515, 8.012, 11.638], [7.554, 0.902, 11.642], [7.547, 4.468, 11.641], [7.549, 8.036, 11.629], [1.255, 1.764, 11.641], [1.256, 5.314, 11.633], [1.26, 8.87, 11.632], [6.294, 1.749, 11.64], [6.294, 5.325, 11.646], [6.289, 8.884, 11.63], [3.776, 1.762, 11.622], [3.776, 5.313, 11.64], [3.771, 8.865, 11.651], [8.808, 1.762, 11.644], [8.808, 5.313, 11.635], [8.806, 8.883, 11.626], [3.775, 2.706, 12.82], [3.774, 6.269, 12.835], [3.77, 9.875, 12.788], [8.802, 2.731, 12.803], [8.811, 6.282, 12.794], [8.81, 9.837, 12.838], [1.264, 2.726, 12.816], [1.25, 6.282, 12.82], [1.256, 9.826, 12.84], [6.29, 2.73, 12.795], [6.3, 6.296, 12.815], [6.287, 9.845, 12.813], [2.514, 10.596, 12.779], [2.516, 3.494, 12.814], [2.517, 7.044, 12.809], [7.545, 10.609, 12.818], [7.548, 3.498, 12.827], [7.558, 7.068, 12.808], [0.007, 10.601, 12.785], [0.003, 3.507, 12.85], [-0.011, 7.066, 12.8], [5.031, 10.631, 12.819], [5.032, 3.484, 12.814], [5.041, 7.047, 12.83], [14.667, 12.05, 14.507], [10.256, 10.582, 14.925], [16.01, 19.556, 14.71], [13.516, 15.161, 14.532], [9.024, 13.572, 14.935], [11.41, 18.471, 14.562], [17.642, 16.407, 14.633], [16.195, 14.266, 15.037], [11.916, 12.709, 14.931], [17.447, 11.423, 14.942], [14.291, 17.64, 15.043], [10.618, 15.708, 14.692], [13.19, 9.742, 15.068], [8.65, 19.011, 14.669], [16.79, 12.804, 17.239], [12.476, 11.304, 17.219], [8.128, 9.745, 17.112], [15.278, 15.908, 17.117], [11.094, 14.349, 17.132], [13.915, 18.948, 17.278], [9.6, 17.37, 17.019], [13.957, 13.549, 16.96], [9.583, 12.057, 17.192], [15.342, 10.564, 16.998], [12.378, 16.702, 16.902], [8.101, 15.128, 17.118], [11.039, 19.665, 17.124], [16.87, 18.081, 16.991], [14.619, 12.052, 19.423], [10.306, 10.527, 19.423], [16.057, 19.676, 19.423], [13.182, 15.102, 19.423], [8.869, 13.577, 19.423], [11.744, 18.151, 19.423], [17.495, 16.626, 19.423], [16.057, 14.339, 19.423], [11.744, 12.814, 19.423], [17.495, 11.289, 19.423], [14.619, 17.389, 19.423], [10.306, 15.864, 19.423], [13.182, 9.764, 19.423], [8.869, 18.914, 19.423], [16.776, 12.814, 21.748], [12.463, 11.289, 21.748], [8.15, 9.764, 21.748], [15.338, 15.864, 21.748], [11.025, 14.339, 21.748], [13.9, 18.914, 21.748], [9.588, 17.389, 21.748], [13.9, 13.577, 21.748], [9.587, 12.052, 21.748], [15.338, 10.527, 21.748], [12.463, 16.626, 21.748], [8.15, 15.102, 21.748], [11.025, 19.676, 21.748], [16.776, 18.151, 21.748]]}, "work_of_adhesion_is_capped": "The calculated work to part is larger than the metal's own work of cohesion, so the work of adhesion is the latter. The work to part is the interface's, and a margin of under about 0.1 J/m² doesn't settle which would break first.", "run_times": ["search of a film's placings with PET-MAD (224 atoms): 146 s on 16 vCPUs (AMD EPYC).", "r²SCAN+rVV10 relaxation of a slab, 5 runs (56 to 224 atoms): 89 to 1,727 s each on 16 vCPUs (Intel Xeon).", "r²SCAN+rVV10 levels of a slab (224 atoms): 174 s on 16 vCPUs (Intel Xeon)."]}